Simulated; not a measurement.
{"formula": "Ge(SO4)2", "space_group": "C2/c", "property": "relaxed structure and formation energy", "method": {"name": "r²SCAN+rVV10", "program": "dft", "known_error": "On crystals of molecules or chains in our tests, it missed measured formation enthalpies by 0.07 eV per atom and volumes by 3% on average. Its competing phases and elements may have used one too. Put on one zero, their energies agreed within 0.13 meV per atom in nine of ten, but about one magnetic run in fifty ended in another state."}, "notes": ["A learned potential took the relaxation's first steps, and DFT finished it. No distortion of lower symmetry was looked for, except any that an order of spins or orbitals brings, so the crystal may be unstable against one.", "The hull is built from a list of measured and predicted phases of these elements, in the same method. Most of those were relaxed by a learned potential and then loosely by DFT, which in a few left the potential's cell as it was.", "A label such as O1 counts that element's sites, in the structure's order.", "The gap in r²SCAN+rVV10 is typically 20 to 30% too narrow, by our tests."], "values": {"formation_energy_eV_per_atom": -1.374, "energy_above_hull_meV_per_atom": 67, "cohesive_energy_eV_per_atom": 4.37, "band_gap_eV": 4.8, "gap_is_direct": false, "least_direct_gap_eV": 4.85, "density_g_per_cm3": 3.11, "volume_Å3_per_atom": 12.83, "magnetic_order": "none", "dimensions_of_bonding": 1, "is_polar": false, "nearest_neighbours_Å": {"S–O": 1.41, "Ge–O": 1.85}, "neighbours": {"Ge": "6 O (2 at 1.85, 2 at 1.89 and 2 at 1.96 Å) [GeO₆ octahedron, angles 73 to 102°]", "S": "4 O at 1.41 to 1.54 Å", "O1": "1 S at 1.52 Å and 1 Ge at 1.96 Å (S–O–Ge 93°)", "O2": "1 S at 1.51 Å and 1 Ge at 1.85 Å (S–O–Ge 132°)", "O3": "1 S at 1.54 Å and 1 Ge at 1.89 Å (S–O–Ge 95°)", "O4": "1 S at 1.41 Å"}, "lowest_mixture_of_other_formulas": [{"formula": "SO3", "space_group": "P2_1/c", "share_of_atoms": 0.727, "formation_energy_eV_per_atom": -1.164, "structure_is_from": "the Materials Project"}, {"formula": "GeO2", "space_group": "P4_2/mnm", "share_of_atoms": 0.273, "formation_energy_eV_per_atom": -1.903, "structure_is_from": "the Materials Project"}], "energy_above_that_mixture_meV_per_atom": -9}, "measured": ["Measured on Ge(SO4)2 (phase not stated): density 3.92 g/cm³."], "structure": {"cell": {"a": 12.419, "b": 6.694, "c": 8.568, "beta": 127.56}, "sites": [["Ge", "4e", 0, 0.0124, 0.25], ["S", "8f", 0.0892, 0.2385, 0.5446], ["O", "8f", 0.0532, 0.2194, 0.1474], ["O", "8f", 0.0869, 0.1871, 0.7147], ["O", "8f", 0.1536, 0.0632, 0.511], ["O", "8f", 0.1535, 0.4249, 0.5804]], "relaxed_in": "r²SCAN+rVV10", "before_relaxation": {"source": "a calculated one from the Alexandria database", "space_group": "C2/c", "cell": {"a": 13.359, "b": 7.315, "c": 8.635, "beta": 124.37}, "sites": [["Ge", "4e", 0, 0.0241, 0.25], ["S", "8f", 0.0859, 0.2224, 0.5468], ["O", "8f", 0.0428, 0.2164, 0.1328], ["O", "8f", 0.0824, 0.1622, 0.7131], ["O", "8f", 0.1412, 0.0637, 0.497], ["O", "8f", 0.1487, 0.3912, 0.5914]]}}, "notes_on_the_results": {"notes": ["Through its 6 O, Ge shares edges with 2 S, and corners with 2 S. Through its 4 O, S shares an edge with 1 Ge, and a corner with 1 Ge.", "The strongest bonds, judged by their lengths, form chains, and the shortest contact between those is O–O at 2.90 Å.", "The formation energy is relative to diamond Ge, orthorhombic S₈ and O₂ molecules.", "The crystal lies 67 meV per atom above another structure of this formula, one from our own calculations in space group P-3, whose strongest bonds, judged by their lengths, form layers. That structure has a formation energy of −1.441 eV per atom and 11.5 Å³ per atom, and is listed with 11 atoms in its primitive cell. On its own mesh of k-points, that structure's gap is 4.7 eV in r²SCAN+rVV10.", "No moments survive from a start with parallel spins.", "The band gap is indirect, from a point near k = (0, 0.67, 0) to Γ. The least direct gap lies at Γ. Here k is in the reciprocal axes of the conventional cell."]}, "run_times": {"relaxation_and_ground_state": ["The learned potential PET-MAD, first guess at the structure, which DFT may not use (22 atoms): 13 s on 4 vCPUs (Intel Xeon).", "r²SCAN+rVV10 single point (22 atoms, 36 k-points, spin-polarised): 12 s on 4 vCPUs (AMD EPYC 9R45).", "r²SCAN+rVV10 relaxation (22 atoms, 36 k-points, 10 steps): 12 s on 16 vCPUs (AMD EPYC).", "r²SCAN+rVV10 relaxation (22 atoms, 144 k-points, 2 steps): 3 s on one H100 GPU.", "r²SCAN+rVV10 single point with band energies (22 atoms, 36 k-points, bands at 76 k-points): 16 s on 16 vCPUs (AMD EPYC).", "r²SCAN+rVV10 single point with band energies, 2 runs (22 atoms, 36 k-points): 9 s (bands at 15 k-points) and 16 s (bands at 34 k-points) on 4 vCPUs.", "Together these used 11 vCPU-minutes and 3 s of an H100."]}}